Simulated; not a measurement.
{"formula": "Sc", "space_group": "P6_3/mmc", "property": "the elastic constants, and the bulk, shear and Young's moduli", "method": {"name": "small strains, starting from the crystal as relaxed in PBE", "program": "our DFT code", "run_in": "PBE", "as_run": ["Our DFT code strained the relaxed crystal, in PBE."], "in_general": "The cell is strained slightly along each independent direction, its atoms are relaxed, and the elastic constants are read from the stresses, in the ground state's own method and magnetic order. The moduli are Hill's means for a dense polycrystal at 0 K. They say how a perfect crystal gives at first, and nothing of when it yields or breaks. Our DFT code, VASP or ABINIT gives the forces and stresses, and our own scripts fit the constants to them. Outside our DFT code they also relax the atoms, and they correct VASP's stress for its cutoff."}, "notes": ["Our DFT code strained the relaxed crystal, in PBE."], "values": {"bulk_modulus_in_GPa": 55, "shear_modulus_in_GPa": 32, "Young's_modulus_in_GPa": 80}, "structure": {"cell": {"a": 3.32, "c": 5.162}, "sites": [["Sc", "2c", "1/3", "2/3", 0.25]], "relaxed_in": "PBE", "starting_structure": "a measured one from the Crystallography Open Database"}, "notes_on_the_results": {"notes": ["Elastic constants in GPa (atoms relaxed under strains of about 2%, x along a and y in the plane of a and b): C₁₁ = 101, C₁₂ = 37.8, C₁₃ = 28.1, C₃₃ = 102, C₄₄ = 29.8.", "A polycrystal, by Hill's mean: bulk modulus 54.5 GPa, shear modulus 32.0 GPa, Young's modulus 80.4 GPa, Poisson's ratio 0.25."]}, "run_times": {"this_calculation": ["Our DFT code, PBE relaxation in a fixed cell for the elastic constants, 2 runs (2 atoms, 10,000 k-points, 1 step): 4 s each on 4 vCPUs (AMD EPYC).", "Our DFT code, PBE relaxation in a fixed cell for the elastic constants, 2 runs (2 atoms, 10,000 k-points, 3 steps): 14 to 20 s each on 16 vCPUs (AMD EPYC).", "Together these used 9.6 vCPU-minutes."]}}